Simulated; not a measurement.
{"formula": "ZrRh3", "space_group": "Pm-3m", "property": "the elastic constants, and the bulk, shear and Young's moduli, in HSE06", "method": {"name": "small strains in HSE06, starting from the crystal as relaxed in HSE06", "program": "dft", "run_in": "HSE06", "as_run": ["The DFT code strained the relaxed crystal in HSE06. Its stresses are corrected for a coarse k-mesh by runs of r²SCAN. r²SCAN has next to no gap there, so that correction is rough."], "in_general": "The crystal is relaxed in HSE06, with D3 dispersion if its ground state is in HSE06+D3 or has layers, chains or molecules, and strained slightly along each independent direction, in its magnetic order. Each cell's atoms are relaxed on a coarse k-mesh, and r²SCAN's change of stress on a fine one corrects for that, except in magnetic, correlated or nearly gapless insulators. The moduli are Hill's means at 0 K. The DFT code relaxes the crystal and each strained cell's atoms, and gives the stresses. Our own scripts combine them and fit the constants."}, "caution": "Some of these results are doubtful; see the notes after them.", "values": {"bulk_modulus_in_HSE06_in_GPa": 239, "shear_modulus_in_HSE06_in_GPa": 134, "Young's_modulus_in_HSE06_in_GPa": 339}, "structure": {"cell": {"a": 3.91}, "sites": [["Zr", "1a", 0, 0, 0], ["Rh", "3c", 0, 0.5, 0.5]], "relaxed_in": "HSE06", "starting_structure": "a measured one from the Crystallography Open Database"}, "notes_on_the_results": {"notes": ["The DFT code strained the relaxed crystal in HSE06. Its stresses are corrected for a coarse k-mesh by runs of r²SCAN. r²SCAN has next to no gap there, so that correction is rough.", "Elastic constants in GPa (atoms relaxed under strains of about 2%): C₁₁ = 374, C₁₂ = 172, C₄₄ = 162.", "A polycrystal, by Hill's mean: bulk modulus 239 GPa, shear modulus 134 GPa, Young's modulus 339 GPa, Poisson's ratio 0.26.", "With 686 k-points on the coarse mesh in place of 500, the bulk and shear moduli are 239 and 134 GPa, and single strains' stiffnesses move by up to 1%.", "Held at the hybrid's lattice and not its own, and with its atoms relaxed, r²SCAN gives a bulk modulus of 247 GPa and a shear modulus of 127 GPa."], "on_the_method": {"caveats": ["With 686 k-points on the coarse mesh in place of 500, the bulk and shear moduli are 239 and 134 GPa, and single strains' stiffnesses move by up to 1%."]}}, "run_times": {"this_calculation": ["r²SCAN relaxation in a fixed cell for the elastic constants, 3 runs (4 atoms, 19×19×19 k-mesh, 1 step): 6 to 13 s each on 16 vCPUs, summing to 31 s.", "HSE06 relaxation in a fixed cell for the elastic constants, 2 runs (4 atoms, 500 k-points, 1 step): 36 to 38 s each on 16 vCPUs (AMD EPYC).", "r²SCAN single point for the elastic constants, 4 runs (4 atoms): from 3 s (500 k-points) to 6 s (686 k-points) on 4 vCPUs (AMD EPYC), summing to 17 s.", "r²SCAN single point for the elastic constants, 2 runs (4 atoms, 19×19×19 k-mesh): 7 to 9 s each on 16 vCPUs (AMD EPYC).", "HSE06 single point for the elastic constants, 2 runs (4 atoms, 686 k-points): 81 s to 1.9 min each on 16 vCPUs.", "Together these used 86 vCPU-minutes."]}}